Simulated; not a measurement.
{"formula": "PdPt2Te4", "space_group": "C2/m", "property": "Bader charges", "method": {"name": "r²SCAN, with Bader's analysis of the density", "program": "our DFT code", "known_error": "In our tests on over 100 crystals, our DFT code's and VASP's mean charges of an element differed by 0.01 e in the median, and by about 0.3 e at most, in perchlorates, where our DFT code's match a calculation with all the electrons."}, "notes": ["A Bader charge is not an oxidation state: in a salt it's usually smaller, and in an alloy it also counts how the atoms share the space.", "Our own script averages the atoms' charges, and gives any maximum of the density on a bond between two like atoms of a non-metal or metalloid to those atoms.", "Electrons between the atoms, as in an electride, count as an atom's unless the density has a maximum there.", "The values leave out spin–orbit coupling."], "structure": {"cell": {"a": 13.599, "b": 4.147, "c": 7.017, "beta": 121.31}, "sites": [["Pd", "2a", 0, 0, 0], ["Pt", "4i", 0.2543, 0, 0.2637], ["Te", "4i", 0.1281, 0, 0.4658], ["Te", "4i", 0.3653, 0, 0.0316]], "relaxed_in": "r²SCAN", "starting_structure": "a calculated one from the Alexandria database"}, "values": {"mean_charges_e": {"Pd": -0.08, "Pt": -0.41, "Te": 0.23}, "mean_basin_volumes_Å3": {"Pd": 18.3, "Pt": 20.8, "Te": 27.3}}, "ground_state": {"method": "r²SCAN", "program": "our DFT code", "energy_above_hull_meV_per_atom": 78, "magnetic_order": "none"}, "run_times": {"this_property": ["Our DFT code, r²SCAN single point with Bader charges (7 atoms, 560 k-points): 11 s on 16 vCPUs (AMD EPYC)."]}}